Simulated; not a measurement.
{"formula": "IrSbS", "space_group": "P2_13", "property": "surface energy and band edges", "of": {"face": "(1 1 1)", "terminations": ["half a plane of Sb, with S at 0.80 Å beneath it as cut", "half a plane of Sb, with 3 S at 0.84 Å beneath it as cut"]}, "method": {"name": "r²SCAN on a slab", "program": "dft"}, "notes": ["The cut leaves half of one plane on each side, and a face that ends in a whole plane can have very different values.", "The cut breaks 7.0 Ir–Sb (2.59 Å), 4.7 Ir–S (2.47 Å) and 3.9 Sb–S (2.51 Å) bonds per nm², for the two new faces together.", "The slab's two sides differ, so its energy and stress are their means, and any pair of numbers is in the order of the terminations.", "The slab is bare and stoichiometric. A learned potential (PET-OMat) chose its cut.", "The values leave out spin–orbit coupling.", "The remaining notes are on the crystal's structure and ground state.", "The gap in r²SCAN is typically 20 to 30% too narrow, by our tests.", "With spin–orbit coupling a gap in r²SCAN is usually too narrow, so it needn't be nearer the real one than the gap without."], "caution": "Some of these results are doubtful; see the notes after them.", "structure": {"cell": {"a": 6.073}, "sites": [["Ir", "4a", 0.0119, 0.0119, 0.0119], ["Sb", "4a", 0.3779, 0.3779, 0.3779], ["S", "4a", 0.6164, 0.6164, 0.6164]], "relaxed_in": "r²SCAN", "starting_structure": "a calculated one from the Materials Project", "slab": {"atoms": 120, "thickness_A": 17.5, "surface_cell": {"a": 8.59, "b": 14.88, "gamma": 90.0}}}, "values": {"mean_surface_energy_J_per_m2": null, "ionisation_energy_eV": null, "electron_affinity_eV": null}, "ground_state": {"method": "r²SCAN", "program": "dft", "energy_above_hull_meV_per_atom": 0, "magnetic_order": "none"}, "notes_on_the_results": {"notes": ["As cut, the slab has an electric field inside, from a polar cut or from charge that passes between its sides, and it wasn't relaxed. Another termination of this face needn't have one. Such a field tilts a slab's levels, and makes its energy depend on its thickness. So its figures are unreliable, and none is given as a value."], "on_the_method": {"known_error": "None applies, since it gives no value."}}, "run_times": {"this_property": ["The learned potential PET-OMat, first guess at the structure, which DFT may not use (12 atoms): 8 s on 4 vCPUs (AMD EPYC).", "The learned potential PET-OMat, screening and relaxations of candidate slabs, 3 runs (at most 128 atoms): from 86 s (1 face) to 4.8 min (8 faces) on 16 vCPUs (AMD EPYC), summing to 8.2 min.", "r²SCAN relaxation in a fixed cell, 10 runs (cell with vacuum): from 15 s (24 atoms, 9 k-points, 5 steps) to 2.4 min (60 atoms, 30 k-points, 5 steps) on 16 vCPUs (AMD EPYC), summing to 11 min.", "r²SCAN single point, 18 runs: from 18 s (36 atoms, 12 k-points, cell with vacuum) to 9.1 min (120 atoms, 28 k-points, cell with vacuum) on 16 vCPUs (AMD EPYC), summing to 38 min.", "r²SCAN single point, 7 runs: from 15 s (12 atoms, 150 k-points) to 44 s (36 atoms, 6 k-points, cell with vacuum) on 4 vCPUs (AMD EPYC), summing to 3.5 min.", "r²SCAN single point with band energies, 3 runs (bands at 16 k-points, cell with vacuum): from 46 s (36 atoms, 25 k-points) to 3.3 min (60 atoms, 63 k-points) on 16 vCPUs (AMD EPYC), summing to 6.2 min.", "r²SCAN single point with band energies, 2 runs (12 atoms, bands at 1 k-point): 7 s (54 k-points) and 7 s (32 k-points) on 4 vCPUs (AMD EPYC).", "HSE06 single point with band energies (12 atoms, 54 k-points, bands at 4 k-points): 53 s on 16 vCPUs (AMD EPYC).", "HSE06 single point, 4 runs (cell with vacuum): from 6.0 min (24 atoms, 9 k-points) to 43 min (36 atoms, 12 k-points) on 16 vCPUs (AMD EPYC), summing to 74 min.", "Together these used 37 vCPU-hours.", "These runs were for 6 cuts of its faces together."]}}